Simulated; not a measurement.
{"formula": "Rh2Ta9S6", "space_group": "P-62m", "property": "relaxed structure and formation energy", "method": {"name": "r²SCAN", "program": "dft", "known_error": "On compounds other than oxides and halides in our tests, it missed measured formation enthalpies by 0.06 eV per atom and volumes by 1.6% on average. Its competing phases and elements may have used any of our builds. Put on one zero, their energies agreed within 0.13 meV per atom in nine of ten, but about one magnetic run in fifty ended in another state."}, "notes": ["A learned potential took the relaxation's first steps, and DFT finished it. No distortion of lower symmetry was looked for, except any that an order of spins or orbitals brings, so the crystal may be unstable against one.", "The values with spin–orbit coupling rest on a further run, with no atom moved. All the others leave it out.", "The hull is built from a list of measured and predicted phases of these elements, in the same method. Most of those were relaxed by a learned potential and then loosely by DFT, which in a few left the potential's cell as it was.", "In our tests the cohesive energies of 22 transition metals missed by 0.4 eV per atom on average, and a compound carries its elements' errors in proportion.", "The states at the Fermi level are averaged over about 0.1 eV.", "A label such as Ta1 counts that element's sites, in the structure's order.", "The formation energy is relative to fcc Rh, bcc Ta and orthorhombic S₈.", "Our list of phases has no other structure of this formula, so none was compared."], "values": {"formation_energy_eV_per_atom": -0.833, "energy_above_hull_meV_per_atom": 42, "cohesive_energy_eV_per_atom": 6.73, "band_gap_eV": 0.0, "states_at_fermi_level_per_eV_per_atom": 0.38, "unenhanced_sommerfeld_coefficient_mJ_per_K2_per_mol_of_atoms": 0.9, "density_g_per_cm3": 10.67, "volume_Å3_per_atom": 18.56, "magnetic_order": "none", "formation_energy_with_spin_orbit_eV_per_atom": -0.833, "band_gap_with_spin_orbit_eV": 0.0, "states_at_fermi_level_with_spin_orbit_per_eV_per_atom": 0.39, "dimensions_of_bonding": 3, "is_polar": false, "nearest_neighbours_Å": {"Ta–S": 2.37, "Rh–Ta": 2.57}, "neighbours": {"Rh": "9 Ta (6 at 2.57 and 3 at 3.04 Å)", "Ta1": "3 S (2 at 2.51 and 1 at 2.58 Å), 2 Rh at 3.04 Å and 10 Ta (4 at 3.11, 4 at 3.19 and 2 at 3.34 Å)", "Ta2": "3 S (1 at 2.37 and 2 at 2.52 Å), 2 Rh at 2.57 Å and 9 Ta at 3.11 to 3.54 Å", "S1": "5 Ta (4 at 2.52 and 1 at 2.58 Å)", "S2": "4 Ta (2 at 2.37 and 2 at 2.51 Å)"}, "shortest_distances_of_other_pairs_Å": {"Rh–Rh": 3.34}, "lowest_mixture_of_other_formulas": [{"formula": "Ta3S2", "space_group": "Aem2", "share_of_atoms": 0.706, "formation_energy_eV_per_atom": -0.88, "structure_is_from": "the Materials Project"}, {"formula": "TaRh2", "space_group": "I4_1/amd", "share_of_atoms": 0.176, "formation_energy_eV_per_atom": -0.633, "structure_is_from": "our own calculations"}, {"formula": "Ta2S3", "space_group": "P6_322", "share_of_atoms": 0.118, "formation_energy_eV_per_atom": -1.215, "structure_is_by_analogy": true}], "energy_above_that_mixture_meV_per_atom": 42}, "structure": {"cell": {"a": 10.438, "c": 3.344}, "sites": [["Rh", "2c", "1/3", "2/3", 0], ["Ta", "3f", 0.4597, 0, 0], ["Ta", "6k", 0.1958, 0.7428, 0.5], ["S", "3f", 0.7069, 0, 0], ["S", "3g", 0.2797, 0, 0.5]], "relaxed_in": "r²SCAN", "before_relaxation": {"source": "a guess, made by putting other elements into another crystal's structure, and relaxing or resizing it with learned potentials", "space_group": "P-62m", "cell": {"a": 10.338, "c": 3.403}, "sites": [["Rh", "2c", "1/3", "2/3", 0], ["Ta", "3f", 0.4573, 0, 0], ["Ta", "6k", 0.1926, 0.7401, 0.5], ["S", "3f", 0.7041, 0, 0], ["S", "3g", 0.2773, 0, 0.5]]}}, "notes_on_the_results": {"notes": ["Through its 3 S, Ta1 shares corners with 10 Ta (Ta–S–Ta 75 to 83°). Through its 3 S, Ta2 shares an edge with 1 Ta, and corners with 9 Ta (Ta–S–Ta 75 to 157°). That count leaves out Rh.", "The relaxed crystal is itself among the listed phases, one built by analogy with a form of Co₂Ta₉S₆.", "No lower state came from starting with parallel or opposed spins."]}, "run_times": {"relaxation_and_ground_state": ["The learned potential PET-MAD, first guess at the structure, which DFT may not use (17 atoms): 10 s on 4 vCPUs (AMD EPYC).", "r²SCAN single point, 4 runs (17 atoms): from 22 s (176 k-points, light settings) to 45 s (375 k-points) on 4 vCPUs (Intel Xeon), summing to 2.3 min.", "r²SCAN single point, 7 runs (spin-polarised, light settings): from 13 s (17 atoms, 176 k-points) to 83 s (34 atoms, 88 k-points) on 16 vCPUs, summing to 3.6 min.", "r²SCAN relaxation, 2 runs (17 atoms, 6 steps): 29 s (176 k-points) and 47 s (375 k-points) on 16 vCPUs (Intel Xeon).", "r²SCAN single point with band energies (17 atoms, 192 k-points, bands at 108 k-points): 40 s on 16 vCPUs (Intel Xeon).", "r²SCAN single point with density of states (17 atoms, 81 k-points, 648-point k-mesh for the density of states): 10 s on 16 vCPUs (AMD EPYC).", "r²SCAN+SOC single point with density of states (17 atoms, 81 k-points, 648-point k-mesh for the density of states): 33 s on 16 vCPUs (AMD EPYC).", "Together these used 1.8 vCPU-hours."]}}